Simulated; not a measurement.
{"formula": "Nb6Co16Si7", "space_group": "Fm-3m", "property": "Bader charges", "method": {"name": "r²SCAN, with Bader's analysis of the density", "program": "our DFT code", "known_error": "In our tests on over 100 crystals, our DFT code's and VASP's mean charges of an element differed by 0.01 e in the median, and by about 0.3 e at most, in perchlorates, where our DFT code's match a calculation with all the electrons."}, "notes": ["Sites are numbered by element in the order of the structure's list, and are given only where an element's atoms differ by 0.05 e or more.", "A Bader charge is not an oxidation state: in a salt it's usually smaller, and in an alloy it also counts how the atoms share the space.", "Our own script averages the atoms' charges, and gives any maximum of the density on a bond between two like atoms of a non-metal or metalloid to those atoms.", "Electrons between the atoms, as in an electride, count as an atom's unless the density has a maximum there.", "The remaining notes are on the crystal's structure and ground state.", "r²SCAN can give a metal moments that are too large, or that the real one lacks, and can choose the wrong order."], "structure": {"cell": {"a": 11.165}, "sites": [["Nb", "24e", 0.2952, 0, 0], ["Co", "32f", 0.1185, 0.1185, 0.1185], ["Co", "32f", 0.3289, 0.3289, 0.3289], ["Si", "4a", 0, 0, 0], ["Si", "24d", 0, 0.25, 0.25]], "relaxed_in": "r²SCAN", "starting_structure": "a calculated one from the Materials Project"}, "values": {"mean_charges_e": {"Nb": 1.18, "Co": -0.48, "Si": 0.08}, "charges_of_unlike_sites_e": {"Co1": -0.33, "Co2": -0.63, "Si1": 0.38, "Si2": 0.03}, "mean_basin_volumes_Å3": {"Nb": 14.2, "Co": 11.5, "Si": 11.3}}, "ground_state": {"method": "r²SCAN", "program": "our DFT code", "energy_above_hull_meV_per_atom": 0, "magnetic_order": "antiferromagnetic"}, "run_times": {"this_property": ["Our DFT code, r²SCAN single point with Bader charges (29 atoms, 7×7×7 k-mesh, spin-polarised): 96 s on 16 vCPUs (AMD EPYC)."]}}